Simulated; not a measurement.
{"formula": "LaHfZn17", "space_group": "R3m", "property": "Bader charges", "method": {"name": "r²SCAN, with Bader's analysis of the density", "program": "our DFT code", "known_error": "In our tests on over 100 crystals, our DFT code's and VASP's mean charges of an element differed by 0.01 e in the median, and by about 0.3 e at most, in perchlorates, where our DFT code's match a calculation with all the electrons."}, "notes": ["Sites are numbered by element in the order of the structure's list, and are given only where an element's atoms differ by 0.05 e or more.", "A Bader charge is not an oxidation state: in a salt it's usually smaller, and in an alloy it also counts how the atoms share the space.", "Our own script averages the atoms' charges, and gives any maximum of the density on a bond between two like atoms of a non-metal or metalloid to those atoms.", "Electrons between the atoms, as in an electride, count as an atom's unless the density has a maximum there.", "The values leave out spin–orbit coupling."], "values": {"mean_charges_e": {"La": 1.35, "Hf": 1.46, "Zn": -0.16}, "charges_of_unlike_sites_e": {"Zn1": -0.17, "Zn2": -0.08, "Zn3": -0.17, "Zn4": -0.12, "Zn5": -0.22, "Zn6": -0.17}, "mean_basin_volumes_Å3": {"La": 21.4, "Hf": 17.6, "Zn": 14.9}}, "structure": {"cell": {"a": 8.852, "c": 12.933}, "sites": [["La", "3a", 0, 0, 0.0004], ["Hf", "3a", 0, 0, 0.3325], ["Zn", "3a", 0, 0, 0.5584], ["Zn", "3a", 0, 0, 0.7572], ["Zn", "9b", 0.1681, 0.8319, 0.1483], ["Zn", "9b", 0.1702, 0.8298, 0.4991], ["Zn", "9b", 0.1768, 0.8232, 0.8456], ["Zn", "18c", 0.0399, 0.3684, 0.3308]], "relaxed_in": "r²SCAN", "starting_structure": "a calculated one from the Alexandria database"}, "ground_state": {"method": "r²SCAN", "program": "our DFT code", "energy_above_hull_meV_per_atom": 40, "magnetic_order": "none"}, "run_times": {"this_property": ["Our DFT code, r²SCAN single point with Bader charges (19 atoms, 400 k-points): 58 s on 16 vCPUs (Intel Xeon)."]}}